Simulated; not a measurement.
{"formula": "La5AgGa4", "space_group": "P4/mmm", "property": "electric field gradients and quadrupole couplings", "method": {"name": "r²SCAN", "program": "dft", "known_error": "In our tests on 74 crystals, 83 quadrupole couplings of various elements lay typically 10% from the measured ones, and within 25% four times in five, though small ones can be far off."}, "notes": ["The gradients are for atoms at rest. Vzz is the tensor's principal value of largest size. A coupling is the size of eQVzz/h, for the isotope's tabulated quadrupole moment Q (Stone, IAEA, INDC(NDS)-0833, 2021). A site's number counts its element's sites in the structure's order.", "At La1, La2, La3 and Ag, a coarser mesh of k-points may change the gradient by up to a quarter, or by 0.04 × 10²¹ V/m² where it is small."], "structure": {"cell": {"a": 3.747, "c": 19.231}, "sites": [["La", "1a", 0, 0, 0], ["La", "2g", 0, 0, 0.1977], ["La", "2g", 0, 0, 0.394], ["Ag", "1d", 0.5, 0.5, 0.5], ["Ga", "2h", 0.5, 0.5, 0.0985], ["Ga", "2h", 0.5, 0.5, 0.2994]], "relaxed_in": "r²SCAN", "starting_structure": "a calculated one from the Alexandria database"}, "values": {"sites": {"La1": {"Vzz_1e21_V_per_m2": -1.69, "asymmetry": 0.0, "isotope": "139La", "quadrupole_coupling_size_MHz": 8.43, "highest_NQR_line_MHz": 1.81}, "La2": {"Vzz_1e21_V_per_m2": -2.32, "asymmetry": 0.0, "isotope": "139La", "quadrupole_coupling_size_MHz": 11.6, "highest_NQR_line_MHz": 2.48}, "La3": {"Vzz_1e21_V_per_m2": -3.76, "asymmetry": 0.0, "isotope": "139La", "quadrupole_coupling_size_MHz": 18.8, "highest_NQR_line_MHz": 4.02}, "Ag": {"Vzz_1e21_V_per_m2": -1.74, "asymmetry": 0.0}, "Ga1": {"Vzz_1e21_V_per_m2": -0.32, "asymmetry": 0.0, "Vzz_axis": "along c", "isotope": "69Ga", "quadrupole_coupling_size_MHz": 1.32, "highest_NQR_line_MHz": 0.659}, "Ga2": {"Vzz_1e21_V_per_m2": -2.96, "asymmetry": 0.0, "Vzz_axis": "along c", "isotope": "69Ga", "quadrupole_coupling_size_MHz": 12.2, "highest_NQR_line_MHz": 6.12}}}, "ground_state": {"method": "r²SCAN", "program": "dft", "energy_above_hull_meV_per_atom": 52, "magnetic_order": "none"}, "notes_on_the_results": {"notes": ["By Löwdin's projections, Ga1's p orbital along the axis of Vzz holds 0.71 electrons, and the two across it 0.70 each on average; Ga2's p orbital along the axis of Vzz holds 0.79 electrons, and the two across it 0.69 each on average. These counts move charge from anions to cations, so they compare only between sites with like neighbours, and to about 0.03 electron. In our tests an imbalance of under 0.2 electron followed the gradient poorly."]}, "run_times": {"this_property": ["r²SCAN single point with electric field gradients, 2 runs (10 atoms): 12 s (676 k-points) and 19 s (1,452 k-points) on 16 vCPUs (AMD EPYC).", "r²SCAN single point (10 atoms, 507 k-points): 36 s on 4 vCPUs (AMD EPYC).", "Together these used 11 vCPU-minutes."]}}